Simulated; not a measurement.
{"what": "The passage of one Ga atom through monolayer 1H-WSe₂ with a vacancy of one W and all its six Se neighbours.", "series": ["Metals through monolayer 1H-WSe₂ with a vacancy of one W and all its six Se neighbours (the metal changes)", "Ga through openings in monolayer 1H-WSe₂ (the opening changes)"], "method": "Plane-wave PAW DFT in our DFT code, with a smooth cutoff about 450 eV, Gaussian smearing of 0.01 eV, a dipole correction and a search for lower electronic states at each minimum and top. Structures, and every value that names no other method, are from r²SCAN+rVV10 on Γ alone, at its own lattice constant. The values of HSE06+rVV10, rev-vdW-DF2, RPBE are single points at those structures, and not their own minima or saddles. HSE06's rVV10 has our DFT code's own fitted damping. RPBE has no dispersion. Each value under energies includes the change that r²SCAN+rVV10 gave on a Γ-centred 3×3 k-mesh. The periodic cell is neutral, with one guest, and the sheet free-standing, with no substrate, metal film or field. Energies are static, with no zero-point or thermal terms, and with collinear spin and no spin–orbit coupling.", "search": "The learned potential PET-MAD-S 1.6 proposed the structures: it dropped the atom on up to ten spots of each face (or of one, where they're alike) and put it at 16 random places in the sheet, all within 3.9 Å of the defect's middle. The minima and tops given here were then relaxed in r²SCAN+rVV10, with every atom free and the cell fixed, the tops by a climbing elastic band. The atom was also dropped into the widest channel in r²SCAN+rVV10 itself. The path is the lowest over all those hops, which may be joined through copies by symmetry. Hops that looked far lower than the highest weren't climbed. No path was tried on which the atom stays behind in place of one of the sheet's, so a lower route may exist.", "lab_check": "The barriers are unchecked, as we found no measured one for a metal's passage through a known opening. Against related measurements, mostly on supported sheets or bulk crystals, r²SCAN+rVV10 missed two of our marks. Taking a top under the free atom's energy plus 0.3 eV as passable, it gave 4 of 5 reported outcomes (3 of them inferred with DFT's help), but not the only one that was blocked, Au at bilayer silica. For K on graphene it gave a binding 46% (0.46 eV) stronger, and a height just over 7% lower, than those on graphite, against marks of 25% and 7%. It met our marks on 6 bond lengths in graphene's holes (1.2% off on average; 4 are EXAFS fits of N-doped carbon powders) and on adatoms' sites and magnetism (5 of 6 right, but not Co's site).", "known_errors": "The search can miss a lower path or minimum. A second one, with other random starts and twice the effort, moved 5 of 58 random cases' barriers by over 0.1 eV: one down by 0.4 eV (53%), and four up by 8 to 14%. Another learned potential led DFT to a barrier over 0.1 eV lower in 2 of 27 (by 4 to 5%), and to such a deeper minimum in 1 of 28 (by 7% of its binding). Cells about twice as large moved 10 barriers by 0.05 eV on average (1.5% of their mean, but 45% of the smallest), and their binding energies by up to 7%, though the cases that depend most on the k-mesh weren't among them. In 4 cases VASP, on the same structures, differed by up to 0.02 eV in the barrier (at most 8%) and up to 0.13 eV in the binding energy (29% of that one).", "definitions": "A minimum counts if the guest has pulled none of the sheet's atoms from its place and lies within 4.7 Å of the defect's axis, or else only where no other was found. A landing is the lowest such one that an atom dropped from that side relaxed into, which can lie within the sheet, or at which the proposed paths stopped at over 2.2 Å from the middle on that side, if the way from there has the same top. A barrier is the path's top over that landing, so it leaves out the energy to get away again afterwards. The binding energy is the free atom's and the empty sheet's, less that of the deepest minimum that counts, which needn't lie on the path. A height is over the sheet's middle plane, as that lies about the atom. The solid metal is α-Ga.", "empty_sheet": {"cell": "W26Se48", "unstrained_lattice_constant_A": 3.299, "faces_are_alike": true, "widest_straight_channel_radius_to_the_nuclei_A": 3.27, "cell_moment_muB": {"r²SCAN+rVV10": 0.0, "HSE06+rVV10": 0.0, "rev-vdW-DF2": 0.0, "RPBE": 0.0}, "highest_filled_and_lowest_empty_level_from_the_upper_vacuum_eV": {"r²SCAN+rVV10": [-5.24, -4.92], "HSE06+rVV10": [-5.53, -4.79]}, "about": "This is the lowest form that was found from starts near the plain cut. One whose atoms have hopped to other sites could be lower.", "largest_move_as_the_opening_relaxed_A": 0.46}, "free_atom_moment_muB": {"r²SCAN+rVV10": 1.0, "HSE06+rVV10": 1.0, "rev-vdW-DF2": 1.0, "RPBE": 1.0}, "outcome": "From above the atom relaxes as far as it does from below, so no barrier was found on the way in. What holds it back is the depth of its minimum. In r²SCAN+rVV10 the opening holds the atom 4.7 eV more tightly than the perfect sheet does, so getting away costs more than passing.", "energies": {"barrier_from_above_eV": {"r²SCAN+rVV10": 0.0}, "binding_energy_eV": {"r²SCAN+rVV10": 5.58, "HSE06+rVV10": 5.63, "rev-vdW-DF2": 5.25, "RPBE": 4.85}, "deepest_minimum_over_the_solid_metal_eV": {"r²SCAN+rVV10": -2.55}, "deepest_minimum_over_an_adatom_on_the_perfect_sheet_eV": {"r²SCAN+rVV10": -4.66, "HSE06+rVV10": -4.7, "rev-vdW-DF2": -4.29, "RPBE": -4.38}}, "agreement": {"binding_energy": "The 4 functionals span 0.78 eV (14% of r²SCAN+rVV10's value), and agree on the sign."}, "landing_from_above": {"height_A": 0.0, "nearest_neighbours_A": {"W": [3.02, 3.02, 3.03, 3.04, 3.04, 3.04]}, "guest_hirshfeld_moment_muB": 0.0, "guest_bader_charge_e": -0.04, "largest_move_of_a_sheet_atom_A": 0.31, "cell_moment_muB": {"r²SCAN+rVV10": 3.0, "HSE06+rVV10": 1.0, "rev-vdW-DF2": 3.0, "RPBE": 3.0}, "about_the_moments": "On the finer k-mesh r²SCAN+rVV10 gives the cell 1.0 μB, so these moments, and the splitting of any levels, come partly from the coarser one.", "highest_filled_and_lowest_empty_level_from_the_upper_vacuum_eV": {"r²SCAN+rVV10": [-5.3, -5.21], "HSE06+rVV10": [-5.5, -5.04]}}, "structures": {"about": "Cartesian positions in Å, from r²SCAN+rVV10, of the guest and of 24 of the sheet's atoms about its way.", "cell": [[14.846, 8.572, 0.0], [-14.846, 8.572, 0.0], [0.0, 0.0, 17.0]], "empty": ["W 3.24 -0.38 0.00", "Se 4.90 -1.01 1.70", "Se 4.90 -1.01 -1.70", "Se -2.94 1.70 1.58", "Se -2.94 1.70 -1.58", "W -1.34 2.98 0.00", "Se -1.60 4.74 1.70", "Se -1.60 4.74 -1.70", "W 1.35 2.98 0.00", "Se 2.91 1.67 1.58", "Se 2.91 1.67 -1.58", "Se 1.60 4.74 1.71", "Se 1.60 4.74 -1.71", "W -1.91 -2.66 0.00", "Se 0.01 -3.35 1.58", "Se 0.01 -3.35 -1.58", "W 1.95 -2.62 0.00", "Se 3.32 -3.74 1.70", "Se 3.32 -3.74 -1.70", "Se -3.31 -3.75 1.71", "Se -3.31 -3.75 -1.71", "Se -4.90 -0.99 1.70", "Se -4.90 -0.99 -1.70", "W -3.25 -0.33 0.00"], "landing_from_above": ["Ga 0.00 0.00 0.00", "W 3.04 -0.18 0.00", "Se 4.80 -0.93 1.65", "Se 4.80 -0.93 -1.65", "Se -3.02 1.74 1.65", "Se -3.02 1.74 -1.65", "W -1.35 2.71 0.00", "Se -1.59 4.61 1.65", "Se -1.59 4.61 -1.65", "W 1.35 2.72 0.00", "Se 3.02 1.75 1.65", "Se 3.02 1.75 -1.65", "Se 1.59 4.62 1.65", "Se 1.59 4.62 -1.65", "W -1.66 -2.53 0.00", "Se 0.00 -3.48 1.66", "Se 0.00 -3.48 -1.66", "W 1.66 -2.52 0.00", "Se 3.19 -3.69 1.64", "Se 3.19 -3.69 -1.65", "Se -3.20 -3.69 1.64", "Se -3.20 -3.69 -1.64", "Se -4.80 -0.93 1.65", "Se -4.80 -0.93 -1.65", "W -3.03 -0.18 0.00"]}, "run_times": ["relaxation with r²SCAN+rVV10 in our DFT code (3 atoms): 8 s on 8 vCPUs (AMD EPYC).", "starting structures, relaxed by the learned potential PET-MAD-S 1.6 (74 atoms): 56 s on 4 vCPUs (AMD EPYC).", "r²SCAN+rVV10 relaxations in our DFT code, with searches for lower electronic states, 22 runs (74 to 75 atoms): 590 to 2,273 s each on 16 vCPUs (AMD EPYC, Intel Xeon).", "a search for resting places and paths, by the learned potential PET-MAD-S 1.6 (75 atoms): 157 s on 8 vCPUs (Intel Xeon).", "single points in our DFT code, with searches for lower electronic states, by r²SCAN+rVV10, rev-vdW-DF2, RPBE, 3 runs (1 to 75 atoms): 396 to 2,196 s each on 16 vCPUs (AMD EPYC).", "HSE06+rVV10 single point in our DFT code, started from r²SCAN+rVV10's, with searches for lower electronic states (75 atoms): 99 s on one H100.", "HSE06+rVV10 single point in our DFT code, started from r²SCAN+rVV10's, with searches for lower electronic states, 2 runs (1 to 74 atoms): 32 to 120 s each on one H200.", "r²SCAN+rVV10 relaxation of the solid metal in our DFT code (4 atoms): 25 s on 8 vCPUs (AMD EPYC)."]}